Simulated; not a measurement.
{"formula": "Ag3Ga3Al2", "space_group": "C2/m", "property": "Bader charges", "method": {"name": "r²SCAN, with Bader's analysis of the density", "program": "our DFT code", "known_error": "In our tests on over 100 crystals, our DFT code's and VASP's mean charges of an element differed by 0.01 e in the median, and by about 0.3 e at most, in perchlorates, where our DFT code's match a calculation with all the electrons."}, "notes": ["Sites are numbered by element in the order of the structure's list, and are given only where an element's atoms differ by 0.05 e or more.", "A Bader charge is not an oxidation state: in a salt it's usually smaller, and in an alloy it also counts how the atoms share the space.", "Our own script averages the atoms' charges, and gives any maximum of the density on a bond between two like atoms of a non-metal or metalloid to those atoms.", "Electrons between the atoms, as in an electride, count as an atom's unless the density has a maximum there."], "values": {"mean_charges_e": {"Ag": -0.8, "Ga": -0.02, "Al": 1.24}, "charges_of_unlike_sites_e": {"Ag1": -0.58, "Ag2": -0.91}, "mean_basin_volumes_Å3": {"Ag": 22.5, "Ga": 19.0, "Al": 11.5}}, "structure": {"cell": {"a": 12.402, "b": 4.454, "c": 6.154, "beta": 119.85}, "sites": [["Ag", "2a", 0, 0, 0], ["Ag", "4i", 0.1291, 0, 0.5888], ["Ga", "2d", 0, 0.5, 0.5], ["Ga", "4i", 0.3713, 0, 0.9848], ["Al", "4i", 0.242, 0, 0.3179]], "relaxed_in": "r²SCAN", "starting_structure": "a calculated one from the Alexandria database"}, "ground_state": {"method": "r²SCAN", "program": "our DFT code", "energy_above_hull_meV_per_atom": 132, "magnetic_order": "none"}, "run_times": {"this_property": ["Our DFT code, r²SCAN single point with Bader charges (8 atoms, 640 k-points): 15 s on 16 vCPUs (Intel Xeon)."]}}